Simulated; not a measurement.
{"formula": "NiCu5Al6", "space_group": "Cmmm", "property": "orbital make-up of the electronic states", "method": {"name": "r²SCAN, with Löwdin's projections of the states", "program": "our DFT code", "known_error": "In our tests on 61 crystals, our DFT code and VASP agreed within 0.05 eV on a centre and 1 point on a share nine times in ten, but another choice of orbitals often changes a share by 10 to 60% of itself, and typically moves a centre by 0.1 eV, or by 0.3 for an early metal's d and 0.7 for a metal's p."}, "notes": ["Our DFT code projects the states on free atoms' orbitals, made orthogonal by Löwdin's method, and our own script averages over energy, so counts and shares are approximate.", "A shell's centre is the mean energy of the middle 80% of its filled states, over all its element's atoms, and its marks are the means around their 10% and 90% points. Its count includes its share of the bonds, so a formally empty shell has one too.", "Energies are from the Fermi level, and states are counted down to −12 eV, or −17 for Al 3p. A shell may have gaps between its marks, so its centre is a mean and needn't be a level. Weight in a distant band can pull a mark far out, and the centre too.", "Densities of states are of both spins, and are converged to about 5%, except beside narrow peaks and in dips. Those at the Fermi level are averaged over about 0.1 eV, so beside a steep edge they take in its tail."], "caution": "Some of these results are doubtful; see the notes after them.", "structure": {"cell": {"a": 4.165, "b": 12.491, "c": 5.842}, "sites": [["Ni", "2a", 0, 0, 0], ["Cu", "2d", 0, 0, 0.5], ["Cu", "4i", 0, 0.3329, 0], ["Cu", "4j", 0, 0.331, 0.5], ["Al", "4l", 0, 0.5, 0.2457], ["Al", "8n", 0, 0.1641, 0.2463]], "relaxed_in": "r²SCAN", "starting_structure": "a calculated one from the Alexandria database"}, "values": {"filled_shells": {"Ni 3d": {"electrons_per_atom": 9.0, "centre_eV": -2.82, "lower_mark_eV": -4.3, "upper_mark_eV": -1.7}, "Cu 3d": {"electrons_per_atom": 9.7, "centre_eV": -4.67, "lower_mark_eV": -5.8, "upper_mark_eV": -3.5}, "Al 3p": {"electrons_per_atom": 2.5, "centre_eV": -4.96, "lower_mark_eV": -9.2, "upper_mark_eV": -1.3}}, "states_at_the_fermi_level_per_eV_per_atom": 0.19, "mean_states_per_eV_per_atom_in_ranges_from_the_fermi_level": {"−1.5 to 0 eV": 0.21, "−0.3 to 0 eV": 0.19, "0 to 0.3 eV": 0.22, "0 to 1.5 eV": 0.35}, "shares_at_the_fermi_level_percent": {"Al 3p": 35, "Cu 3d": 9, "Ni 3d": 8, "the rest": 48}, "states_at_the_fermi_level_per_eV_per_atom_of_its_element": {"Ni 3d": 0.19, "Cu 3d": 0.041, "Al 3p": 0.13}}, "ground_state": {"method": "r²SCAN", "program": "our DFT code", "energy_above_hull_meV_per_atom": 47, "magnetic_order": "none"}, "notes_on_the_results": {"notes": ["Within 1.5 eV of the Fermi level the density of states, per eV and atom and averaged over about 0.1 eV, is highest (0.46) at +0.85 eV. Within 1.5 eV of the Fermi level it is lowest (0.17) at −0.40 eV.", "The rest of the states lies in shells that aren't named, such as most elements' outer s, or in no orbital, as between the atoms. At the Fermi level it is so large that the named shells are a poor description. Most metals' empty p shells aren't projected on, so their neighbours' counts and shares take in part of that weight."]}, "run_times": {"this_property": ["Our DFT code, r²SCAN single point with density of states (12 atoms, 486 k-points, 3,179-point k-mesh for the density of states): 44 s on 16 vCPUs (AMD EPYC)."]}}